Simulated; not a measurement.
{"film": "amorphous In–Sn oxide (In:Sn = 1:1)", "defect": "one added H", "series": "Added H atoms in amorphous In–Sn oxide (In:Sn = 1:1), from site to site", "method": "Plane-wave PAW DFT in our DFT code, at the one k-point (¼, ¼, ¼) and at the film's own fixed lattice. r²SCAN found the structures, with the middle of a smooth cutoff at 330 eV in the searches and then at 540 eV. HSE06, DD-PBE0 and HISS are single points at those structures, at 510 eV. DD-PBE0 has 1/ε∞ = 0.252 of exact exchange, by the film's calculated ε∞, and HISS is a double range-separated hybrid. An even number of electrons was relaxed without spin, and then tested for a lower magnetic state in r²SCAN, but in the hybrids only at saddles with a narrow gap. \"HSE06, relaxed\" is no single point, but has each structure converged again in HSE06. At each charge DFT relaxed starting structures about the site, and for a full shell that stayed there a learned potential proposed more. The lowest form at the site was taken, which needn't be the lowest in the cell. Where hops were searched, it then settled, step by step, into any lower minimum that it reaches with its electrons kept, either over less than 0.2 eV or, if that minimum is no hop away, by a way no higher than its lowest hop. Values are for the settled form unless they say otherwise. H was searched throughout one sphere, of radius 3.5 Å about an O, so its forms lie at different places. At +1 it's a hydroxyl. At −1 it was searched as H⁻ on metal, and separately as a hydroxyl beside two electrons that metals trap within 4.2 Å of the H, and a level takes the lower of those in each method unless it says otherwise. That second search mostly began by drawing two metals together as the O between them made way, or by making room for a lone pair on any Sn, Sb or Ge. It had no learned potential, hops or settling, so how fast its form arises is unknown, and charge 0 wasn't started from it. A hop moves an O or H by over 1.5 Å to another site, or changes what an H is bonded to. It keeps any trapped electrons at every minimum and saddle on its way, and in r²SCAN has a barrier back of at least 0.15 eV. Its barrier is r²SCAN's highest saddle over the start, with no zero-point energy or correction for images. Where it has several, those within 0.1 eV of that one were tested too, and some lower ones, as where its prefactor is large. Its rate adds the waiting time over any of them that lengthens the wait by a quarter or more in some method. An untested one may still be the slowest. A rate is along that one way, and counts no time in any minimum but the start. A hop's end may fall further. A single hop may be undone, so these aren't the activation energies of diffusion. Climbing-image nudged elastic bands (NEBs) ran towards the likeliest neighbouring minima. A saddle was sought at each hump, and any that converged was relaxed down both sides, until saddles, or NEBs with no hump, joined the two ends, or a few rounds had run. The lowest hops found are given, with each sort of end in turn. Rates are from harmonic transition-state theory with quantum modes and no thermal expansion, times Skodje and Truhlar's tunnelling factor for a parabolic barrier. A prefactor is one saddle's rate divided by exp(−barrier/kT), so it includes the zero-point energy, which the barrier leaves out. Every method's rate has r²SCAN's prefactor, in which any other mode within 15 cm⁻¹ of zero counts as 15. The modes are the whole cell's, at the lower cutoff. Structures and charges are r²SCAN's. A metal counts as bonded to O and to H within 2.65 and 2.45 Å for In and 2.6 and 2.35 Å for Sn. A bond to O is broken or made if it passes that by 0.15 Å on both sides. Coordinates are in Å from the O, the vacant site, the H or the middle of two H.", "film's_making": "The film is modelled by 6 cubic and periodic cells of 154 atoms, with no surface and no hydrogen of their own. They're fully oxidised (In at +3, Sn at +4), so no cation dopes them, and they have no carriers. A learned potential cooled each from a melt, at 30 K/ps from 1,900 to 700 K, at no pressure. Its cations began mixed at random, and cells so small can't show whether they would separate. 1 more of this film's cells was dropped for beginning to crystallise. r²SCAN relaxed the cells to zero pressure, though a cube keeps a shear stress, mostly of 1 to 2 GPa, and aged them: it put a vacancy (neutral, and +2) or a proton at each O, or a hydride beside each metal atom, relaxed, undid that and relaxed again, and kept forms that were over 0.04 eV lower with no O–O or metal–metal bond. A wider search can still find lower ones. A sputtered or ALD film isn't made so, and its structure may differ.", "known_errors": "A random sample of defects was repeated, across some tens of amorphous oxides of In or Sn with various other cations. At the same structures, 55 r²SCAN barriers differed in VASP by 0.04 eV (root mean square; 5% of their mean). Against the RPA at the same structures, 227 barriers differed by 14% of their mean in r²SCAN, 8% in HSE06, 7% in DD-PBE0 and 18% in HISS (root mean squares). On average r²SCAN's were 7% lower, and HISS's 7% higher. The following tests are of the same methods in amorphous In–Ga–Zn oxides, and not in this film. At 34 sites r²SCAN's search was repeated with twice the effort and another seed. Of their 50 lowest barriers, 37 stayed within 0.05 eV. The rest moved by a median of 24%, and three several-fold, mostly as the defect began in another form. At the full cutoff and with opposite finite differences, 12 hops' r²SCAN prefactors moved by 0.08 of a decade (root mean square; 20%), but the harmonic approximation itself wasn't tested. Converged again in cells eight times as large, in r²SCAN at the lower cutoff, 61 barriers moved by 0.10 eV (root mean square; 12% of their mean), and most where the defect rearranges the film widely. Nine more had saddles whose filled level lay over r²SCAN's conduction edge or within 0.3 eV of it, and at least four of those ionised. Even with their electrons kept at the defect, the nine fell by 25% on average (17% in HSE06 at those structures), and two by over 75%. ", "lab_check": "Nothing that this method gives for defects in this film has been checked against measurements. Against six measured amorphous oxides with Sn or Mg, HSE06's gaps were on average 31% too narrow, and HISS's and DD-PBE0's 12 and 15% off (root mean squares). What follows is of the same method in oxides of In, Ga and Zn alone. We found no measurement of single hops in a film, or of H⁻'s, so only H⁺'s long-range diffusion was tested. For H⁺ in crystalline In₂O₃, HSE06's diffusivity at 450 °C was 6 times the measured one, within our bar of 30 times, but its activation energy was 44% (0.21 eV) too high, which misses our bar of 25%. In amorphous InGaZnO₄, HSE06's diffusivity (a geometric mean of eight cells) was off from four measured ones by a factor of 12 (from the logarithms' root mean square), within the bar of 30, being about 12 times too low at 100 °C and 19 times too high at 400. Its activation energy was 54% (0.44 eV) over the slope through those four, which misses the bar of 25%, and the other methods' were 46 to 68% over. The search was widened after the first comparison, in which HSE06 had a factor of 14 and 61%. The four are from one study, by way of a later paper's figure, of films rich in H whose ratio we took to be 1:1:1, and don't lie on one line: deuterium's slope up to 200 °C is 0.89 eV, and H's from 300 °C is 1.29. In crystalline ZnO, where we set no bar as measured slopes disagree, HSE06's diffusivity at 300 °C was about 85 times two measured ones, which traps may lower. Models of films' anneals and transistors' drift that were built on like calculations have missed their tests against measurements.", "cell": {"atoms": "In28 Sn28 O98", "side_Å": 12.61, "film's_density_g/cm³": 6.7}, "site": "cell 3, site 137, an O that was chosen at random, apart from its cell's others", "charges": [{"charge": "+1", "start": {"hydrogen_is": "a hydroxyl", "hydrogen": [{"nearest_O_Å": 0.999, "next_O_Å": 1.63, "between_those_O_Å": 2.61, "nearest_O's_metals": "In at 2.16 Å (5 O), In at 2.16 Å (6 O)", "Bader_charge_e": 0.61}]}, "search": "16 relaxations at neighbouring places, 22 NEBs and 21 saddles", "hops": [{"hop": "the proton moves to another O", "saddles_on_the_way": 4, "at_the_highest": "H turns on its O", "H_moves_Å": [4.21], "film's_change": {"furthest_move": "In by 1.42 Å", "move_over_0.5_Å": "2 In", "bonds_broken": "3 In–O and 1 Sn–O", "bonds_made": "1 In–O"}, "saddle": {"its_unstable_mode_moves_most": "H", "hydrogen": [{"nearest_O_Å": 0.961, "next_O_Å": 2.38, "between_those_O_Å": 3.01, "nearest_O's_metals": "Sn at 2.04 Å (5 O), Sn at 2.10 Å (6 O)", "Bader_charge_e": 0.59}], "atoms_within_3.5_Å_of_the_moving_H_xyz": "H 0.00 0.00 0.00; O 0.53 0.80 0.04; O -1.06 -0.96 1.90; In -1.70 -1.81 0.12; O -2.19 -0.36 -1.21; O 1.61 -1.75 0.93; Sn -0.63 2.46 0.27; Sn 2.38 0.30 0.88; O -1.97 1.78 1.62; O 0.22 0.81 -3.03; O 1.64 0.54 2.69; O 3.16 -0.11 -0.89; In 0.73 -1.54 2.82; O -1.86 2.47 -1.29", "imaginary_wavenumber_cm⁻¹": 508}, "end": {"hydrogen_is": "a hydroxyl", "hydrogen": [{"nearest_O_Å": 0.998, "next_O_Å": 1.85, "between_those_O_Å": 2.81, "nearest_O's_metals": "Sn at 2.06 Å (5 O), Sn at 2.17 Å (6 O)", "Bader_charge_e": 0.64}]}, "end_over_the_start_eV": {"r²SCAN": 0.37, "HSE06": 0.37, "DD-PBE0": 0.37, "HISS": 0.38, "HSE06, relaxed": 0.37}, "barrier_eV": {"r²SCAN": 0.98, "HSE06": 0.96, "DD-PBE0": 0.96, "HISS": 0.94, "HSE06, relaxed": 0.96}, "barrier's_range_across_methods": {"eV": 0.04, "percent_of_their_mean": 5}, "zero-point_change_eV": -0.02, "rates": {"100 °C": {"prefactor_THz": 140.0, "log10_of_the_rate_per_second": {"r²SCAN": 0.9, "HSE06": 1.1, "DD-PBE0": 1.2, "HISS": 1.5, "HSE06, relaxed": 1.2}, "range_in_decades": 0.6, "H's_rate_over_D's": 1.4}, "250 °C": {"prefactor_THz": 150.0, "log10_of_the_rate_per_second": {"r²SCAN": 4.7, "HSE06": 4.9, "DD-PBE0": 5.0, "HISS": 5.2, "HSE06, relaxed": 5.0}, "range_in_decades": 0.4, "H's_rate_over_D's": 1.3}, "400 °C": {"prefactor_THz": 160.0, "log10_of_the_rate_per_second": {"r²SCAN": 6.9, "HSE06": 7.0, "DD-PBE0": 7.1, "HISS": 7.2, "HSE06, relaxed": 7.1}, "range_in_decades": 0.3, "H's_rate_over_D's": 1.3}}}, {"hop": "the proton moves to another O", "saddles_on_the_way": 1, "H_moves_Å": [2.09], "film's_change": {"furthest_move": "In by 0.59 Å", "move_over_0.5_Å": "1 In", "bonds_broken": "1 In–O"}, "saddle": {"its_unstable_mode_moves_most": "H", "hydrogen": [{"nearest_O_Å": 1.189, "next_O_Å": 1.28, "between_those_O_Å": 2.47, "nearest_O's_metals": "Sn at 2.23 Å (6 O), Sn at 2.26 Å (6 O), In at 2.27 Å (5 O)", "Bader_charge_e": 0.6}], "atoms_within_3.5_Å_of_the_moving_H_xyz": "H 0.00 0.00 0.00; O 0.98 -0.29 -0.61; O -1.08 0.35 0.60; In 1.20 1.98 -0.58; O -0.62 -2.15 0.95; Sn -0.52 -0.57 2.37; In -2.27 -1.11 -0.50; O 0.74 2.10 1.50; Sn 0.63 -2.47 -1.08; O 1.79 -0.47 2.15; O -2.03 0.43 -1.95; Sn 2.97 -0.70 0.33; O -0.92 -2.03 -2.25; O -0.32 2.74 -1.72; O 2.27 -2.56 0.07; O 3.17 1.36 0.33", "imaginary_wavenumber_cm⁻¹": 922}, "end": {"hydrogen_is": "a hydroxyl", "hydrogen": [{"nearest_O_Å": 0.974, "next_O_Å": 2.18, "between_those_O_Å": 3.07, "nearest_O's_metals": "In at 2.29 Å (5 O), Sn at 2.30 Å (6 O), Sn at 2.34 Å (6 O)", "Bader_charge_e": 0.57}]}, "end_over_the_start_eV": {"r²SCAN": 0.74, "HSE06": 0.73, "DD-PBE0": 0.73, "HISS": 0.75, "HSE06, relaxed": 0.71}, "barrier_eV": {"r²SCAN": 1.05, "HSE06": 1.08, "DD-PBE0": 1.08, "HISS": 1.17, "HSE06, relaxed": 1.08}, "barrier's_range_across_methods": {"eV": 0.12, "percent_of_their_mean": 11}, "zero-point_change_eV": -0.12, "rates": {"100 °C": {"prefactor_THz": 980.0, "log10_of_the_rate_per_second": {"r²SCAN": 0.9, "HSE06": 0.4, "DD-PBE0": 0.3, "HISS": -0.8, "HSE06, relaxed": 0.4}, "range_in_decades": 1.7, "H's_rate_over_D's": 4.1}, "250 °C": {"prefactor_THz": 310.0, "log10_of_the_rate_per_second": {"r²SCAN": 4.4, "HSE06": 4.1, "DD-PBE0": 4.0, "HISS": 3.2, "HSE06, relaxed": 4.1}, "range_in_decades": 1.2, "H's_rate_over_D's": 2.7}, "400 °C": {"prefactor_THz": 180.0, "log10_of_the_rate_per_second": {"r²SCAN": 6.4, "HSE06": 6.2, "DD-PBE0": 6.1, "HISS": 5.5, "HSE06, relaxed": 6.2}, "range_in_decades": 0.9, "H's_rate_over_D's": 2.2}}}, {"hop": "the proton moves to another O", "saddles_on_the_way": 1, "H_moves_Å": [1.77], "film's_change": {"furthest_move": "In by 0.65 Å", "move_over_0.5_Å": "1 In", "bonds_broken": "1 In–O"}, "saddle": {"its_unstable_mode_moves_most": "H", "hydrogen": [{"nearest_O_Å": 1.203, "next_O_Å": 1.27, "between_those_O_Å": 2.41, "nearest_O's_metals": "Sn at 2.14 Å (6 O), In at 2.18 Å (5 O), In at 2.28 Å (5 O)", "Bader_charge_e": 0.6}], "atoms_within_3.5_Å_of_the_moving_H_xyz": "H 0.00 0.00 0.00; O -0.47 0.90 0.64; O 0.09 -1.21 -0.36; In -1.89 -0.88 0.67; O 2.31 -0.01 0.34; In 1.31 1.00 1.89; O -2.32 -0.13 -1.26; In -0.72 0.58 -2.57; Sn 1.17 -2.33 1.11; O 0.92 -0.93 2.62; Sn -0.59 2.96 0.04; O -1.05 -2.78 1.27; O 1.47 2.90 -0.09; O -0.98 2.50 -1.84; In 2.76 -0.10 -1.78; O 1.32 0.83 -2.91; In -0.57 -2.96 -1.74", "imaginary_wavenumber_cm⁻¹": 1119}, "end": {"hydrogen_is": "a hydroxyl", "hydrogen": [{"nearest_O_Å": 0.988, "next_O_Å": 1.85, "between_those_O_Å": 2.65, "nearest_O's_metals": "Sn at 2.18 Å (6 O), In at 2.23 Å (5 O), In at 2.34 Å (5 O)", "Bader_charge_e": 0.6}]}, "end_over_the_start_eV": {"r²SCAN": 0.9, "HSE06": 0.88, "DD-PBE0": 0.89, "HISS": 0.9, "HSE06, relaxed": 0.89}, "barrier_eV": {"r²SCAN": 1.1, "HSE06": 1.12, "DD-PBE0": 1.13, "HISS": 1.19, "HSE06, relaxed": 1.13}, "barrier's_range_across_methods": {"eV": 0.08, "percent_of_their_mean": 7}, "zero-point_change_eV": -0.11, "rates": {"100 °C": {"prefactor_THz": 770.0, "log10_of_the_rate_per_second": {"r²SCAN": 0.0, "HSE06": -0.3, "DD-PBE0": -0.3, "HISS": -1.1, "HSE06, relaxed": -0.3}, "range_in_decades": 1.1, "H's_rate_over_D's": 4.1}, "250 °C": {"prefactor_THz": 250.0, "log10_of_the_rate_per_second": {"r²SCAN": 3.8, "HSE06": 3.6, "DD-PBE0": 3.6, "HISS": 3.0, "HSE06, relaxed": 3.5}, "range_in_decades": 0.8, "H's_rate_over_D's": 2.7}, "400 °C": {"prefactor_THz": 150.0, "log10_of_the_rate_per_second": {"r²SCAN": 5.9, "HSE06": 5.8, "DD-PBE0": 5.7, "HISS": 5.3, "HSE06, relaxed": 5.7}, "range_in_decades": 0.6, "H's_rate_over_D's": 2.2}}}]}, {"charge": "−1", "start": {"hydrogen_is": "H on metal", "hydrogen": [{"nearest_O_Å": 2.383, "its_metals": "Sn at 1.89 Å (6 O), In at 2.11 Å (5 O), In at 2.44 Å (5 O)", "Bader_charge_e": -0.49}]}, "search": "22 relaxations at neighbouring places, 16 NEBs and 18 saddles", "ionising": "It can give electrons to the conduction band, as it becomes a hydroxyl. In r²SCAN the lowest such way found has its top 1.13 eV over the start. That is only an upper bound, and has no rate, since the band lies well over its true edge at this k-point.", "hops": [{"hop": "H moves among the metals", "saddles_on_the_way": 3, "at_the_highest": "a rearrangement on the way", "H_moves_Å": [2.24], "film's_change": {"furthest_move": "In by 1.32 Å", "move_over_0.5_Å": "4 In, 13 O and 2 Sn", "bonds_broken": "4 In–O and 3 Sn–O", "bonds_made": "6 In–O and 7 Sn–O"}, "saddle": {"its_unstable_mode_moves_most": "Sn", "hydrogen": [{"nearest_O_Å": 2.48, "its_metals": "In at 1.91 Å (4 O), In at 2.11 Å (5 O)", "Bader_charge_e": -0.48}], "moving_O's_metals": "Sn at 2.04 Å (6 O), Sn at 2.08 Å (6 O), In at 2.40 Å (6 O)", "atoms_within_3.5_Å_of_the_moving_O_xyz": "O 0.00 0.00 0.00; Sn -0.15 -2.04 -0.05; Sn -1.68 0.50 -1.12; In -1.16 0.10 2.10; O -1.89 -1.54 -1.00; O -2.48 0.95 0.68; O -1.23 -1.99 1.70; O 2.04 -1.78 1.05; In 1.64 -0.20 -2.40; O 1.03 -2.22 -1.70; O -0.71 0.10 -2.91; O 0.72 -0.84 3.07; O -1.38 2.46 -1.70; O 1.49 1.85 -2.55", "imaginary_wavenumber_cm⁻¹": 40}, "end": {"hydrogen_is": "H on metal", "hydrogen": [{"nearest_O_Å": 2.628, "its_metals": "In at 1.95 Å (5 O), In at 1.97 Å (5 O)", "Bader_charge_e": -0.46}]}, "end_over_the_start_eV": {"r²SCAN": 0.23, "HSE06": 0.22, "DD-PBE0": 0.22, "HISS": 0.18, "HSE06, relaxed": 0.23}, "barrier_eV": {"r²SCAN": 0.5, "HSE06": 0.54, "DD-PBE0": 0.54, "HISS": 0.59, "HSE06, relaxed": 0.54}, "barrier's_range_across_methods": {"eV": 0.09, "percent_of_their_mean": 16}, "zero-point_change_eV": -0.01, "rates": {"100 °C": {"prefactor_THz": 11.0, "log10_of_the_rate_per_second": {"r²SCAN": 6.3, "HSE06": 5.8, "DD-PBE0": 5.8, "HISS": 5.1, "HSE06, relaxed": 5.7}, "range_in_decades": 1.2, "H's_rate_over_D's": 1.1}, "250 °C": {"prefactor_THz": 11.0, "log10_of_the_rate_per_second": {"r²SCAN": 8.2, "HSE06": 7.8, "DD-PBE0": 7.9, "HISS": 7.4, "HSE06, relaxed": 7.8}, "range_in_decades": 0.9, "H's_rate_over_D's": 1.0}, "400 °C": {"prefactor_THz": 11.0, "log10_of_the_rate_per_second": {"r²SCAN": 9.3, "HSE06": 9.0, "DD-PBE0": 9.0, "HISS": 8.6, "HSE06, relaxed": 9.0}, "range_in_decades": 0.7, "H's_rate_over_D's": 1.0}}}]}], "note_on_the_runs": "A run of rough relaxations has up to four, with the time of all and the steps of the longest.", "run_times": ["rough r²SCAN relaxations of a search, in our DFT code, 10 runs (155 atoms): 313 to 1,574 s each on 4 vCPUs (AMD EPYC, AMD EPYC 9755, Intel Xeon).", "rough r²SCAN bands, with their saddles and descents, in our DFT code, 38 runs (155 atoms): 170 to 7,963 s each on 4 vCPUs (AMD EPYC, AMD EPYC 9755, Intel Xeon).", "r²SCAN saddle search and single point, in our DFT code, 6 runs (155 atoms): 230 to 1,157 s each on 8 vCPUs (AMD EPYC, Intel Xeon).", "single points in HSE06, DD-PBE0, HISS, with the search for lower states, in our DFT code, 3 runs (155 atoms): 678 to 1,219 s each on 16 vCPUs (AMD EPYC, Intel Xeon).", "HSE06 saddle search and single point, in our DFT code, 2 runs (155 atoms): 645 to 901 s each on 16 vCPUs (AMD EPYC, Intel Xeon).", "r²SCAN relaxation and single point, in our DFT code, 4 runs (155 atoms): 124 to 650 s each on 8 vCPUs (AMD EPYC, AMD EPYC 9755, Intel Xeon).", "HSE06 relaxation and single point, in our DFT code (155 atoms): 424 s on 16 vCPUs (AMD EPYC).", "the whole cell's rough r²SCAN force constants, by finite differences, in our DFT code, 6 runs (155 atoms): 140 to 163 s each on one H100.", "single points in HSE06, DD-PBE0, HISS, with the search for lower states, in our DFT code, 5 runs (155 atoms): 37 to 43 s each on one H100.", "HSE06 relaxation and single point, in our DFT code, 3 runs (155 atoms): 21 to 24 s each on one H100.", "HSE06 saddle search and single point, in our DFT code, 2 runs (155 atoms): 28 to 43 s each on one H100."]}